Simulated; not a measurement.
{"formula": "Ca2Rh3PtSn4", "space_group": "P-4m2", "property": "Bader charges", "method": {"name": "r²SCAN, with Bader's analysis of the density", "program": "our DFT code", "known_error": "In our tests on over 100 crystals, our DFT code's and VASP's mean charges of an element differed by 0.01 e in the median, and by about 0.3 e at most, in perchlorates, where our DFT code's match a calculation with all the electrons."}, "notes": ["Sites are numbered by element in the order of the structure's list, and are given only where an element's atoms differ by 0.05 e or more.", "A Bader charge is not an oxidation state: in a salt it's usually smaller, and in an alloy it also counts how the atoms share the space.", "Our own script averages the atoms' charges, and gives any maximum of the density on a bond between two like atoms of a non-metal or metalloid to those atoms.", "Electrons between the atoms, as in an electride, count as an atom's unless the density has a maximum there.", "The values leave out spin–orbit coupling."], "values": {"mean_charges_e": {"Ca": 1.45, "Rh": -1.02, "Pt": -1.08, "Sn": 0.31}, "charges_of_unlike_sites_e": {"Rh1": -0.64, "Rh2": -1.21}, "mean_basin_volumes_Å3": {"Ca": 14.6, "Rh": 24.0, "Pt": 25.4, "Sn": 21.9}}, "structure": {"cell": {"a": 4.382, "c": 11.136}, "sites": [["Ca", "2g", 0, 0.5, 0.2497], ["Rh", "1a", 0, 0, 0], ["Rh", "2g", 0, 0.5, 0.6339], ["Pt", "1b", 0.5, 0.5, 0], ["Sn", "1c", 0.5, 0.5, 0.5], ["Sn", "1d", 0, 0, 0.5], ["Sn", "2g", 0, 0.5, 0.8663]], "relaxed_in": "r²SCAN", "starting_structure": "a calculated one from the Alexandria database"}, "ground_state": {"method": "r²SCAN", "program": "our DFT code", "energy_above_hull_meV_per_atom": 56, "magnetic_order": "none"}, "run_times": {"this_property": ["Our DFT code, r²SCAN single point with Bader charges (10 atoms, 384 k-points): 43 s on 4 vCPUs (AMD EPYC)."]}}